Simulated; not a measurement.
{"formula": "La2Mg4FePt", "space_group": "Amm2", "property": "magnetic ordering temperature, exchange couplings and magnons", "method": {"name": "r²SCAN linear response, with a classical Monte Carlo", "program": "The DFT code and UppASD 6.0.2"}, "notes": ["These values belong to the calculated collinear order, which may well not be the real one, and another order would have others.", "The spins are turned slightly, with all the electrons free to relax, and the energy is mapped on E = −Σ J e·e over pairs of unit vectors, so a positive J favours parallel spins.", "The Curie–Weiss temperature is much rougher than an ordering temperature, and can have the wrong sign where couplings compete.", "A coupling's neighbours are the number of such pairs that an atom of its first site has, on average.", "An element's sites are numbered as they come in the structure.", "The values leave out spin–orbit coupling.", "The remaining notes are on the crystal's structure and ground state.", "r²SCAN puts the magnetic metals Cr, Fe and Co too low in energy beside many of their compounds, so one that has been made can seem unstable, most of all where that element is among its competing phases.", "r²SCAN can give a metal moments that are too large, or that the real one lacks, and can choose the wrong order."], "values": {"curie_temperature_K": 373, "mean_field_temperature_K": 489, "curie_weiss_temperature_K": 489, "model_keeps_the_order": true, "magnon_bandwidth_meV": 176, "spin_wave_stiffness_meV_Å2": 779, "exchange_stiffness_pJ_per_m": 3.5, "mean_spins_with_what_they_induce_μB": {"Fe": 2.13}, "chief_couplings": [{"pair": "Fe–Fe", "distance_Å": 4.35, "neighbours": 2, "J_meV": 19.2}, {"pair": "Fe–Fe", "distance_Å": 5.61, "neighbours": 4, "J_meV": 15.6}, {"pair": "Fe–Fe", "distance_Å": 8.32, "neighbours": 4, "J_meV": -0.6}, {"pair": "Fe–Fe", "distance_Å": 8.41, "neighbours": 2, "J_meV": 2.0}, {"pair": "Fe–Fe", "distance_Å": 9.47, "neighbours": 4, "J_meV": 1.9}, {"pair": "Fe–Fe", "distance_Å": 10.11, "neighbours": 8, "J_meV": 1.4}]}, "structure": {"cell": {"a": 8.415, "b": 4.346, "c": 10.342}, "sites": [["La", "2a", 0, 0, 0], ["La", "2b", 0.5, 0, 0.1139], ["Mg", "4c", 0.1963, 0, 0.7116], ["Mg", "4c", 0.3068, 0, 0.3982], ["Fe", "2a", 0, 0, 0.2765], ["Pt", "2b", 0.5, 0, 0.8281]], "relaxed_in": "r²SCAN", "starting_structure": "a calculated one from the Open Quantum Materials Database"}, "ground_state": {"method": "r²SCAN", "program": "dft", "energy_above_hull_meV_per_atom": 115, "magnetic_order": "ferromagnetic"}, "notes_on_the_results": {"notes": ["In this calculation it is a metal. The moment on La1 (0.34 μB) counts as induced, and not as a spin. Induced moments are by Hirshfeld's partitioning.", "All of one atom's couplings add up to: Fe +126 meV. The model fades them out between 12 and 24 Å, and each sum is of the faded ones, though the chief couplings are given whole.", "In the model this order is stable against every small turn, so no spiral, canting or other order lies lower.", "The magnons are from linear spin-wave theory without anisotropy. Their stiffness is the geometric mean of three principal values that run from 630 to 1200 meV Å². The higher magnons would be broadened by the electrons' spin flips.", "The response is on a k-mesh of 648 points, with a smearing of 0.1 eV.", "A metal's distant couplings converge slowly. In our test on 142 metals of up to 16 atoms, by the force theorem, a k-mesh 1.5 times as fine, with the couplings faded out by 36 Å, changed the mean-field temperature by a median 1%. It changed those stiffnesses and magnon speeds that we would give as values by a median 3%, and one in ten by over 14%, and it reversed the order's stability against small turns in 9 of the metals."]}, "run_times": {"this_property": ["r²SCAN single point (8 atoms, 80 k-points, spin-polarised, light settings): 23 s on 4 vCPUs (Intel Xeon).", "r²SCAN single point with exchange couplings (8 atoms, 648 k-points, spin-polarised): 9.5 min on 16 vCPUs (Intel Xeon).", "UppASD, classical Heisenberg Monte Carlo temperature scan with the model's ground state and spin waves (1 spin and 157 couplings per cell, supercells of some thousands of spins): 2.9 min on 2 vCPUs (Intel Xeon).", "Together these used 2.7 vCPU-hours."]}}